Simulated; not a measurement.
{"formula": "ScRhAu4", "space_group": "C2/m", "property": "optical response and colour of a metal", "method": {"name": "r²SCAN", "program": "dft", "known_error": "In our tests on 21 metals, its reflectance near 633 nm missed the measured one by 4 percentage points in the median, but by 19 to 28 in copper, TiN and AuAl₂, and in an earlier test by 38 in VN."}, "notes": ["The spectrum is that of independent particles, without local fields or spin–orbit coupling. The free electrons' damping isn't calculated, but taken as 0.1 eV. The transitions between bands are smeared by 0.1 eV, and their lifetimes, which would smooth peaks and dips, are left out.", "A reflectance is a flat surface's at normal incidence, and the colour is that of its mirror reflection in daylight. They and ε are means over polarisations. The film is free-standing and has that mean ε, and the sunlight is AM1.5G. The sphere is far smaller than the wavelength, and a value for a range is a mean over photon energy. The dip is the lowest clear local minimum from 390 to 750 nm, and its place is only rough.", "r²SCAN puts the filled d bands of Au too high, so any transitions from them begin too low, in a true metal by some tenths of an eV.", "The lowest plasmon is taken as the first energy at which ε₁ rises through zero with an ε₂ under 2, or under 5 if that zero is sharp."], "structure": {"cell": {"a": 5.072, "b": 8.677, "c": 5.018, "beta": 112.56}, "sites": [["Sc", "2a", 0, 0, 0], ["Rh", "2d", 0, 0.5, 0.5], ["Au", "4g", 0, 0.3365, 0], ["Au", "4h", 0, 0.1665, 0.5]], "relaxed_in": "r²SCAN", "starting_structure": "a calculated one from the Alexandria database"}, "values": {"unscreened_plasma_energy_of_free_electrons_eV": 4.08, "least_unscreened_plasma_energy_over_polarisations_eV": 3.89, "polarisation_of_plasmon_and_onset": "none, as they are those of the mean ε", "lowest_plasmon_eV": null, "interband_onset_eV": null, "reflectance_percent": {"450 nm": 50, "550 nm": 53, "633 nm": 54, "650 nm": 53}, "permittivity_at_633_nm": {"ε1": 1.4, "ε2": 21}, "dip_in_reflectance": {"wavelength_nm": 470, "reflectance_percent": 48}, "interband_ε2": {"0.5 eV": 67, "0.75 eV": 64, "1 eV": 41, "1.25 eV": 27, "1.5 eV": 21, "2 eV": 21, "3 eV": 19, "5 eV": 7.9}, "colour_CIELAB": {"L*": 78, "a*": 1, "b*": 2, "C*": 3}, "sunlight_absorbed_by_an_opaque_piece_percent": 41, "daylight_through_a_10_nm_film_percent": 24, "width_of_hyperbolic_range_eV": 0.0, "absorption_of_a_small_sphere_in_water_um2_per_um3": {"400 to 700 nm": 14, "700 to 1350 nm": 5.6}, "mean_interband_ε2_from_800_to_2500_nm": 43}, "ground_state": {"method": "r²SCAN", "program": "dft", "energy_above_hull_meV_per_atom": 75, "magnetic_order": "none"}, "notes_on_the_results": {"notes": ["The free electrons' plasma energy is 4.08 eV (4.3 at 29° from c, 4.0 at 51° from a and 3.9 along b). The mean ε₁ first rises through zero at 1.72 eV, but with an ε₂ of 20 that is too damped to count as a plasmon. The mean ε has no plasmon up to 24 eV.", "Up to 8 eV, the mean ε₂ of the transitions between bands has local peaks of 68 at 0.6 eV, 21 at 2.9 eV and 9.3 at 5.3 eV. It is already over 1 at 0.3 eV, the lowest energy that is looked at, so no onset is given.", "At 633 nm, by axis, ε is −1.3 + 22i at 51° from c, −0.92 + 20i along b and 6.3 + 21i at 28° from a. Depending on the polarisation, the reflectance runs from 51 to 55%, a contrast of 4 points.", "The absorption of a small sphere of it in water has no strong, clear peak between 0.5 and 5 eV, but rises to 56 μm² per μm³ by 5 eV. The sphere's plasmon needs ε₁ near −3.5 and a small ε₂.", "From 4.12 eV to 5.37 eV, ε₁ is negative for one polarisation and positive for another, and that is the widest of several such stretches. But to count as hyperbolic it has to be larger in size than ε₂ in both, and no such range is 0.05 eV wide. Within that stretch it comes nearest at 4.96 eV, where ε is −1.3 + 6.6i at 34° from c and 1.5 + 7.6i at 11° from a."]}, "run_times": {"this_property": ["r²SCAN single point with independent-particle optics (6 atoms, 648 k-points, 95 bands, k·p interpolation between the k-points): 2.0 min on 4 vCPUs (Intel Xeon)."]}}